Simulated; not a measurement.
{"formula": "ZnS", "space_group": "P6_3mc", "property": "orbital make-up of the electronic states", "method": {"name": "r²SCAN, with Löwdin's projections of the states", "program": "our DFT code", "known_error": "In our tests on 61 crystals, our DFT code and VASP agreed within 0.05 eV on a centre and 1 point on a share nine times in ten, but another choice of orbitals often changes a share by 10 to 60% of itself, and typically moves a centre by 0.1 eV, or by 0.3 for an early metal's d and 0.7 for a metal's p."}, "notes": ["Our DFT code projects the states on free atoms' orbitals, made orthogonal by Löwdin's method, and our own script averages over energy, so counts and shares are approximate.", "A shell's centre is the mean energy of the middle 80% of its filled states, over all its element's atoms, and its marks are the means around their 10% and 90% points. Its count includes its share of the bonds, so a formally empty shell has one too.", "In our tests against measurement (in arXiv:1505.05245 and arXiv:2007.11150), r²SCAN put the d states of Zn and Cd 1.6 to 3.2 eV too high.", "Energies are from the valence-band top, and states are counted down to −17 eV. A shell may have gaps between its marks, so its centre is a mean and needn't be a level. Weight in a distant band can pull a mark far out, and the centre too.", "The shares of the highest filled and the lowest empty state are means over any states that are degenerate with them. Those within 0.3 eV can differ, since a flatter band nearby can outweigh that state.", "The remaining notes are on the crystal's structure and ground state.", "The gap in r²SCAN is typically 20 to 30% too narrow, by our tests."], "caution": "Some of these results are doubtful; see the notes after them.", "values": {"filled_shells": {"Zn 3d": {"electrons_per_atom": 10.0, "centre_eV": -6.14, "lower_mark_eV": -6.5, "upper_mark_eV": -5.2}, "S 3p": {"electrons_per_atom": 5.2, "centre_eV": -2.63, "lower_mark_eV": -5.8, "upper_mark_eV": -0.9}}, "shares_within_0.3_eV_of_the_valence_band_top_percent": {"S 3p": 88, "Zn 3d": 10, "the rest": 2}, "shares_within_0.3_eV_of_the_conduction_band_bottom_percent": {"S 3p": 5, "the rest": 95}, "shares_of_the_highest_filled_state_percent": {"S 3p": 89, "Zn 3d": 10, "the rest": 1}, "shares_of_the_lowest_empty_state_percent": {"the rest": 100}}, "structure": {"cell": {"a": 3.809, "c": 12.466}, "sites": [["Zn", "2a", 0, 0, 0], ["Zn", "2b", "1/3", "2/3", 0.25], ["S", "2a", 0, 0, 0.1871], ["S", "2b", "1/3", "2/3", 0.4375]], "relaxed_in": "r²SCAN", "starting_structure": "a measured one from the Crystallography Open Database"}, "ground_state": {"method": "r²SCAN", "program": "our DFT code", "energy_above_hull_meV_per_atom": 0, "magnetic_order": "none"}, "notes_on_the_results": {"notes": ["The rest of the states lies in shells that aren't named, such as most elements' outer s, or in no orbital, as between the atoms. At the conduction-band bottom it is so large that the named shells are a poor description. Most metals' empty p shells aren't projected on, so their neighbours' counts and shares take in part of that weight."]}, "run_times": {"this_property": ["Our DFT code, r²SCAN single point with density of states (8 atoms, 192 k-points, 1,445-point k-mesh for the density of states): 8 s on 16 vCPUs (AMD EPYC)."]}}